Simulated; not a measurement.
{"formula": "CaLa2P", "space_group": "R-3m", "property": "magnetic ground state among collinear orders", "method": {"name": "r²SCAN+rVV10", "program": "dft", "known_error": "On metals with no moment on V to Ni or in an f shell in our tests, it told rightly whether a magnet has a net moment or is an antiferromagnet in 4 of 7, gave moments to 7 of 18 that have no magnetic order, and made weak magnets' moments several times too large. Its competing phases and elements may have used any of our builds. Put on one zero, their energies agreed within 0.13 meV per atom in nine of ten, but about one magnetic run in fifty ended in another state."}, "notes": ["The moments are spins alone, and a site's is that within a sphere whose radius is about 0.4 of its atom's shortest bond."], "caution": "Some of these results are doubtful; see the notes after them.", "values": {"magnetic_order": "antiferromagnetic", "kind_of_order_is_decided_in_this_method": true, "net_moment_μB_per_formula_unit": 0.0, "site_moments_μB": {"Ca": [0.13, -0.13], "La": [0.16, -0.16]}, "list_of_orders": [{"order": "the ground state's order (spins opposed in 1/3 of the La–La pairs at 4.11 Å, none of the Ca–Ca pairs at 4.12 Å, all of the Ca–La pairs at 6.73 Å, half of the La–La pairs at 7.13 Å and none at 7.16 Å)", "energy_meV_per_magnetic_atom": -28}, {"order": "weak moments", "energy_meV_per_magnetic_atom": -24}, {"order": "spins opposed in 2/3 of the Ca–Ca pairs at 4.12 Å (0.1 μB on La)", "energy_meV_per_magnetic_atom": -0.3}, {"order": "parallel spins (no moment on Ca and 0.1 μB on La)", "energy_meV_per_magnetic_atom": 0}]}, "structure": {"cell": {"a": 4.126, "c": 29.518}, "sites": [["Ca", "3a", 0, 0, 0], ["La", "6c", 0, 0, 0.2236], ["P", "3b", 0, 0, 0.5]], "relaxed_in": "r²SCAN+rVV10", "starting_structure": "a calculated one from the Alexandria database"}, "ground_state": {"method": "r²SCAN+rVV10", "program": "dft", "energy_above_hull_meV_per_atom": 61}, "notes_on_the_results": {"notes": ["By their coarse meshes of k-points, the list's energies can be several meV off.", "Spins are opposed in 1/3 of the La–La pairs at 4.12 Å and in all at 5.83 Å. The spins form (001) layers 3.4 to 6.5 Å apart, two up and two down. Only some starts reach its moments, and DFT often gives such a metal moments that the real one lacks, so this one's may not be real.", "This is the lowest state found from nine collinear starts. The list's distances and energies, per La, are from rougher runs with fewer k-points, on the structure relaxed from parallel spins. With the two compared states relaxed and with the full k-points, this state lies 35 meV per La below parallel spins. The list leaves out further states, from +2.4 up."]}}